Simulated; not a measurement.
{"material": "GaN with B on 8.33% of the cation sites, as a (0001) film at +3% biaxial strain", "series": ["GaN with 4 X on cation sites, in a cell of 48 formula units, as a film at +3% strain: the element X changes", "Wurtzites with 4 B on cation sites, in a cell of 48 formula units, as a film at +3% strain: the host changes", "GaN with n B on cation sites, in a cell of 48 formula units, as a film at +3% strain: the number n changes", "GaN with 4 B on cation sites, in a cell of 48 formula units, as a film: the strain changes"], "method": "Plane-wave PAW DFT in our DFT code, with static nuclei, in a neutral periodic cell of 48 formula units, Ga44B4N48. Structures were searched with the learned potential PET-MAD, which also proposed the steps, and relaxed on r²SCAN+rVV10's forces at the k-point (¼, ¼, ¼). Values in r²SCAN, PBEsol and LDA are each relaxed again in that functional, on its own lattice, and HSE06's are single points on the r²SCAN+rVV10 structures. Energies, gaps and charges are taken on four k-points that include Γ, after a search for lower electronic states, which also tries spin in the main method, and in the others if the gap is narrow. A gap is between the last filled and the first empty level there, a defect's included. The smooth cutoff is centred at 570 eV, or 510 eV in HSE06. The film is a bulk cell with no surfaces, whose plane is held at this strain from the same composition's stress-free wurtzite phase (positive is tensile). Its height is free. The cations are in one fixed quasi-random arrangement. Coordinations are Hoppe's effective ones, with their weighted bond lengths. The dopants' and vacancies' sites aren't searched again in the reversed state, so it can differ in energy. Uniform reversal is a climbing elastic band on which the columns of atoms along c are held in step. The atoms are otherwise free. A barrier is its top over the starting state. That top wasn't tested for a second unstable direction, so a lower way may lie beside it. The polarisation is half the charge that a reversal moves along c, by Berry phases. Those phases, and the images' and the reversed state's energies, are at (¼, ¼, ¼). The steepest slope is the field along c at which the band's own path would run downhill throughout. Nothing is relaxed in a field, so it only estimates the intrinsic coercive field. Real films switch by nuclei and moving walls, at lower fields. The free path holds no atoms, and its barrier depends on the cell's size. It was searched with PET-MAD, on which its way between the saddles rests. The other methods have only the saddle that is highest in the main one.", "known_errors": ["The checks against measurements give mean differences, for r²SCAN+rVV10 unless another method is named. Our marks were set beforehand. A value's is in brackets, and changes between compositions or stresses have to be within 50% of their size, with 80% going the right way.", "The polarisation, against the remanent one of AlScN, AlBN, AlYN, AlGdN, GaScN and ZnMgO films: 7% off on 15 values (mark 10%); the changes are 37% off; 6 of 6 go the right way. This met our marks.", "The steepest slope of a uniform reversal's energy against its polarisation, in stress-free cells, against alloy films' coercive fields: 4.0 times as large on 9 values (mark 50%). This missed our marks. In clamped AlScN it's 6 times. Films switch by nuclei and moving walls.", "That slope's relative changes, against those of coercive fields: the changes are 39% off; 12 of 14 go the right way. This met our marks.", "Barriers have no measured values. Other dopants weren't checked, nor the effects of vacancies.", "VASP's r²SCAN+rVV10 differs by 1% on 6 barriers (of 228 meV per formula unit on average).", "In undoped crystals, on 24 barriers (of 409 meV per formula unit on average), the differences from the RPA are 3% for r²SCAN+rVV10, 4% for r²SCAN, 8% for PBEsol, 4% for LDA and 2% for HSE06.", "The free path is searched twice, the second time harder, and the lower sound one is kept. ", "Our DFT code warns that the Berry phases' mesh is coarse, but 2×2×4 k-points changed 7 polarisations by 0.2% at most.", "Another quasi-random arrangement of the dopants changed 12 uniform barriers by 4% on average, and 19 meV per formula unit at most."], "starting_state": {"r²SCAN+rVV10": {"a_A": 3.219, "c_A": 5.019, "c_over_a": 1.559, "mean_u": 0.3832, "least_and_most_buckling_of_a_column_A": [0.53, 0.74], "volume_per_cation_site_A3": 22.52, "by_element": {"Ga": {"coordination": 4.0, "bond_A": 1.968, "bader_charge_e": 1.65}, "B": {"coordination": 3.9, "bond_A": 1.674, "bader_charge_e": 2.17}, "N": {"coordination": 3.7, "bond_A": 1.917, "bader_charge_e": -1.69}}, "mean_stress_in_the_plane_GPa": 12.5}, "gap_eV": {"r²SCAN+rVV10": 2.22, "HSE06": 3.11}}, "uniform_reversal": {"by the layered hexagonal structure": {"motion": "Each buckled layer flattens, and buckles the other way.", "barrier_meV_per_formula_unit": {"r²SCAN+rVV10": 384.6, "r²SCAN": 381.6, "PBEsol": 372.7, "LDA": 392.5, "HSE06": 386.5}, "polarisation_uC_per_cm2": {"r²SCAN+rVV10": 127.8, "r²SCAN": 127.5, "PBEsol": 127.4, "LDA": 129.8}, "steepest_slope_as_a_field_there_and_back_MV_per_cm": {"r²SCAN+rVV10": [35.0, 34.9], "r²SCAN": [34.7, 34.7], "PBEsol": [33.9, 33.9], "LDA": [36.0, 35.9]}, "reversed_state's_energy_meV_per_formula_unit": {"r²SCAN+rVV10": 0.0, "r²SCAN": -0.1, "PBEsol": 0.0, "LDA": 0.0}, "r²SCAN+rVV10": {"anions'_mean_travel_against_the_cations_A": 1.172, "effective_charge_of_an_anion_over_that_travel_e": -3.06, "images": {"charge_switched_uC_per_cm2": [0.0, 3.6, 13.8, 32.1, 58.4, 91.8, 128.3, 163.2, 194.1, 219.5, 238.3, 250.4, 255.6], "energy_meV_per_formula_unit": [0.0, 6.0, 39.5, 124.4, 246.0, 349.4, 385.9, 351.9, 259.1, 144.2, 54.0, 9.7, 0.0], "largest_force_left_eV_per_A": 0.04}}, "top": {"r²SCAN+rVV10": {"a_A": 3.219, "c_A": 4.906, "c_over_a": 1.524, "mean_u": 0.5005, "least_and_most_buckling_of_a_column_A": [-0.01, 0.0], "volume_per_cation_site_A3": 22.01, "by_element": {"Ga": {"coordination": 3.4, "bond_A": 1.92, "bader_charge_e": 1.69}, "B": {"coordination": 3.0, "bond_A": 1.513, "bader_charge_e": 2.26}, "N": {"coordination": 2.8, "bond_A": 1.815, "bader_charge_e": -1.74}}, "mean_stress_in_the_plane_GPa": 1.3}, "gap_eV": {"r²SCAN+rVV10": 2.29, "HSE06": 3.15}}}}, "lowest_free_path_found": {"search": "PET-MAD relaxed 10 paths, towards 1 reversed state. The one that was kept, by its r²SCAN+rVV10 top, began as the route by the layered hexagonal structure, taken by single columns. It has 24 high summits in PET-MAD, of which r²SCAN+rVV10 refined 1.", "barrier_meV_per_formula_unit": {"r²SCAN+rVV10": 99.6, "r²SCAN": 94.6, "PBEsol": 93.2, "LDA": 99.9, "HSE06": 92.6}, "r²SCAN+rVV10": {"barrier_eV_per_cell": 4.78, "barrier_over_the_lowest_uniform_one": 0.26, "columns_at_the_top": {"under a fifth of the way": 7, "on their way": 1, "over four fifths of the way": 16}}, "top": {"r²SCAN+rVV10": {"a_A": 3.219, "c_A": 5.083, "c_over_a": 1.579, "mean_u": 0.5412, "least_and_most_buckling_of_a_column_A": [-0.74, 0.76], "volume_per_cation_site_A3": 22.81, "by_element": {"Ga": {"coordination": 3.9, "bond_A": 1.961, "bader_charge_e": 1.66}, "B": {"coordination": 3.9, "bond_A": 1.662, "bader_charge_e": 2.18}, "N": {"coordination": 3.6, "bond_A": 1.908, "bader_charge_e": -1.7}}, "mean_stress_in_the_plane_GPa": 10.3}, "gap_eV": {"r²SCAN+rVV10": 2.14, "HSE06": 3.03}}}, "changes": {"from": "GaN with B on 8.33% of the cation sites, as a (0001) film at 0% biaxial strain", "the barrier to uniform reversal by the layered hexagonal structure, in meV per formula unit": {"r²SCAN+rVV10": -100.5, "r²SCAN": -89.0, "PBEsol": -96.4, "LDA": -105.3, "HSE06": -90.3, "methods_agree_on_the_sign": "yes"}, "the barrier on the lowest free path found, in meV per formula unit": {"r²SCAN+rVV10": -17.8, "r²SCAN": -15.6, "PBEsol": -17.4, "LDA": -19.3, "HSE06": -14.4, "methods_agree_on_the_sign": "yes"}, "the polarisation that reverses by the layered hexagonal structure, in μC/cm²": {"r²SCAN+rVV10": -10.5, "r²SCAN": -10.1, "PBEsol": -10.5, "LDA": -11.0, "methods_agree_on_the_sign": "yes"}}, "r²SCAN+rVV10_structure_at_the_top_by_the_layered_hexagonal_structure": {"cell_A": [[9.656, 0.0, 0.0], [0.0, 11.15, 0.0], [0.0, 0.0, 9.812]], "fractional_positions": {"Ga": "0.9982 0.9986 0.9723; 0.1636 0.2506 0.9683; 0.9960 0.1678 0.2370; 0.1676 0.4160 0.2217; 0.0112 0.9984 0.4684; 0.1801 0.2465 0.4718; 0.0017 0.1662 0.7049; 0.1820 0.4179 0.7141; 0.9999 0.5004 0.9683; 0.1661 0.7482 0.9756; 0.9912 0.6673 0.2346; 0.1702 0.9173 0.2190; 0.0110 0.5020 0.4724; 0.1809 0.7482 0.4642; 0.0047 0.6686 0.7079; 0.1755 0.9167 0.7204; 0.3343 0.0000 0.9712; 0.5039 0.2535 0.9899; 0.3341 0.1608 0.2138; 0.4986 0.4293 0.2214; 0.4847 0.2524 0.4556; 0.3403 0.1749 0.7305; 0.3385 0.4955 0.9742; 0.5041 0.7478 0.9547; 0.3443 0.6648 0.2133; 0.5041 0.9070 0.2117; 0.4889 0.7482 0.4857; 0.3386 0.6527 0.7253; 0.4966 0.9212 0.7286; 0.6704 0.0013 0.9705; 0.8338 0.2514 0.9674; 0.6668 0.1678 0.2326; 0.8250 0.4288 0.2360; 0.6498 0.0019 0.4711; 0.8301 0.2539 0.4739; 0.6590 0.1781 0.7088; 0.8251 0.4180 0.7054; 0.6678 0.5005 0.9678; 0.8322 0.7490 0.9577; 0.8258 0.9070 0.2397; 0.6443 0.5025 0.4765; 0.8270 0.7474 0.4843; 0.6597 0.6595 0.7174; 0.8316 0.9197 0.7032", "B": "0.3347 0.9965 0.4700; 0.4992 0.4140 0.7261; 0.3341 0.4982 0.4627; 0.6668 0.6679 0.2250", "N": "0.9977 0.9947 0.2393; 0.1691 0.2485 0.2395; 0.0001 0.1713 0.4658; 0.2007 0.4278 0.4795; 0.0042 0.9977 0.7018; 0.1696 0.2498 0.7010; 0.0000 0.1648 0.9765; 0.1639 0.4160 0.9574; 0.0011 0.4977 0.2415; 0.1721 0.7494 0.2355; 0.0009 0.6744 0.4583; 0.2001 0.9269 0.4733; 0.0035 0.4999 0.6997; 0.1753 0.7459 0.7048; 0.9991 0.6660 0.9848; 0.1623 0.9137 0.9664; 0.3377 0.9944 0.1860; 0.4990 0.2526 0.2320; 0.3360 0.1330 0.4699; 0.4660 0.4283 0.4409; 0.3357 0.0081 0.7559; 0.4967 0.2798 0.7133; 0.3343 0.1737 0.9750; 0.5097 0.4172 0.0057; 0.3256 0.5018 0.1897; 0.5289 0.7350 0.2267; 0.3353 0.6339 0.4720; 0.4668 0.9239 0.4666; 0.3661 0.4830 0.7497; 0.4928 0.7543 0.7140; 0.3348 0.6681 0.9678; 0.5074 0.9134 0.9740; 0.6640 0.0007 0.2373; 0.8290 0.2583 0.2218; 0.6586 0.1739 0.4782; 0.8253 0.4238 0.4766; 0.6624 0.0056 0.7048; 0.8352 0.2501 0.7198; 0.6658 0.1669 0.9637; 0.8342 0.4189 0.9653; 0.6659 0.5330 0.2312; 0.8022 0.7352 0.2227; 0.6597 0.6677 0.5089; 0.8289 0.9171 0.4690; 0.6348 0.4806 0.7129; 0.8361 0.7500 0.7197; 0.6678 0.6632 0.9334; 0.8333 0.9156 0.9744"}}, "run_times": ["one route's r²SCAN+rVV10 relaxations and elastic bands in our DFT code, with starts and steps from PET-MAD (96 atoms): 1,186 s on 8 vCPUs (Intel Xeon).", "a search for paths with PET-MAD, and its r²SCAN+rVV10 saddles in our DFT code, 2 runs (96 atoms): 3,327 to 8,178 s each on 8 vCPUs (AMD EPYC, Intel Xeon).", "r²SCAN+rVV10 single points in our DFT code, with a search for lower electronic states and Bader charges (96 atoms): 477 s on 8 vCPUs (Intel Xeon).", "the phases, bands and saddle relaxed again in r²SCAN, in our DFT code, with steps from PET-MAD (96 atoms): 584 s on 8 vCPUs (Intel Xeon).", "r²SCAN single points in our DFT code, with a search for lower electronic states (96 atoms): 115 s on 8 vCPUs (Intel Xeon).", "the phases, bands and saddle relaxed again in PBEsol, in our DFT code, with steps from PET-MAD (96 atoms): 339 s on 8 vCPUs (Intel Xeon).", "PBEsol single points in our DFT code, with a search for lower electronic states (96 atoms): 61 s on 8 vCPUs (Intel Xeon).", "the phases, bands and saddle relaxed again in LDA, in our DFT code, with steps from PET-MAD (96 atoms): 895 s on 8 vCPUs (Intel Xeon).", "LDA single points in our DFT code, with a search for lower electronic states (96 atoms): 86 s on 8 vCPUs (Intel Xeon).", "HSE06 single points in our DFT code, with a search for lower electronic states (96 atoms): 28 s on one H100.", "r²SCAN+rVV10 single points in our DFT code, with a search for lower electronic states and Berry phases (96 atoms): 167 s on 8 vCPUs (AMD EPYC).", "r²SCAN single points in our DFT code, with a search for lower electronic states and Berry phases (96 atoms): 217 s on 8 vCPUs (Intel Xeon).", "PBEsol single points in our DFT code, with a search for lower electronic states and Berry phases (96 atoms): 368 s on 8 vCPUs (Intel Xeon).", "LDA single points in our DFT code, with a search for lower electronic states and Berry phases (96 atoms): 244 s on 8 vCPUs (Intel Xeon)."]}